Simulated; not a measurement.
{"formula": "YMnRu", "space_group": "Imma", "property": "magnetocrystalline anisotropy and orbital moments", "method": {"name": "r²SCAN with spin–orbit coupling, in the projected form, by second variation, summed by tetrahedra, without the spins' canting", "program": "dft", "known_error": "On 20 ferromagnetic metals in our tests, given their measured structures and orders, it had the measured easy direction for 16 and the anisotropy constant within a factor of two for 10, but another order can reverse its sign. r²SCAN has no unique form for spins that can tilt. On 60 random magnets with small cells, in the DFT code but with smearing, older PAW data and coarser k-meshes, the spin–orbit part in its multicollinear form, which we trust less, differed from the projected form's by a median of 21%, and had the other sign for 6."}, "notes": ["The anisotropy is for 0 K, and includes the dipolar energy. We haven't tested the orbital moments against measurements.", "The remaining notes are on the crystal's structure and ground state.", "r²SCAN can give a metal moments that are too large, or that the real one lacks, and can choose the wrong order.", "r²SCAN's large moments on Mn made several metals' volumes over 5% too large in our tests."], "structure": {"cell": {"a": 5.454, "b": 5.183, "c": 7.67}, "sites": [["Y", "4e", 0, 0.25, 0.624], ["Mn", "4a", 0, 0, 0], ["Ru", "4c", 0.25, 0.25, 0.25]], "relaxed_in": "r²SCAN", "starting_structure": "a calculated one from the Alexandria database"}, "values": {"anisotropy_constant_MJ_per_m3": 2.54, "anisotropy_energy_meV_per_magnetic_atom": 0.86, "easy_axis": "a", "hard_axis": "b", "direction_is_clear_of_the_k_point_error": true, "orbital_moments_μB": {"spins along a": {"Mn": 0.011}, "spins along c": {"Mn": 0.006}}}, "ground_state": {"method": "r²SCAN", "program": "dft", "energy_above_hull_meV_per_atom": 0, "magnetic_order": "antiferromagnetic"}, "notes_on_the_results": {"notes": ["In the calculated order, spins are opposed in all of the Mn–Mn pairs at 2.59 Å. The real crystal's pattern can be another.", "Spin–orbit coupling is added to the collinear state by second variation. In r²SCAN the spin moments within atomic spheres are Mn ±3.59 μB.", "The easiest direction is a. Spins along c cost 0.86 meV per magnetic atom more, and along b, the hardest, 0.93. The barrier between the first two is K = 2.54 MJ/m³, to within about 0.13 from the k-points and how they are summed.", "In meV per magnetic atom, the energy along c less that along a is made of +0.81 from spin–orbit coupling in second variation with smearing, +0.05 from removing the smearing and +0.00 from the dipolar fields between the atoms (without a sample's shape). Half the change in each element's spin–orbit energy is Y −0.04, Mn +0.05, Ru +0.74. That splits what two elements cause together equally between them, and would add up to the first part if second order were exact.", "Orbital moments are means over a site's atoms, projected on orthogonalised (Löwdin) atomic orbitals, in second variation, and positive where parallel to the atom's spin.", "The dipolar part is summed over the spin density of the run without spin–orbit coupling. It leaves out each atom's field on itself, taking an atom to be all the points that lie nearest to it.", "In its projected form, r²SCAN sees the spin density only along the direction that is being tested, so a tilt of the spins away from that direction has no exchange field. Symmetry lets the spins cant when they lie along some of these directions. The projected form leaves out the energy of that canting, which can exceed the whole anisotropy, and reverse its sign.", "The finest k-mesh has 2,744 points. The directions' energies are summed on it by tetrahedra, which have no smearing but converge more slowly with the k-mesh. The density, the spin and orbital moments and the elements' shares have a Gaussian smearing of 0.1 eV. The PAW data and the cutoff, of 528 eV, are the defaults of the DFT code."]}, "run_times": {"this_property": ["r²SCAN single point (6 atoms, 7×7×7 k-mesh, spin-polarised): 17 s on 4 vCPUs (Intel Xeon).", "NumPy and SciPy, dipolar sum over the spin density: 2 s on 4 vCPUs (Intel Xeon).", "r²SCAN single point with force-theorem magnetic anisotropy, continued from the converged state (6 atoms, 7×7×7 k-mesh, 14×14×14 k-mesh for the non-self-consistent bands, spin-polarised): 3.0 min on 4 vCPUs (Intel Xeon).", "Together these used 13 vCPU-minutes."]}}